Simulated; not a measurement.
{"material": "amorphous B₀.₆P₀.₄O₁.₉ on monolayer WSe₂", "family": "amorphous insulators on monolayer channels", "design": {"channel": "WSe2", "host": "B", "guest": "P", "share": 0.4, "nitrogen": 0}, "what": "one periodic stack of amorphous B₀.₆P₀.₄O₁.₉ and monolayer WSe₂, with two interfaces", "formula": "W12B30H8O99P20Se24", "method": "A stack is periodic, with one perfect trigonal prismatic sheet of 12 formula units between the two faces of a film of the insulator. The film was melted and quenched alone by the learned potential PET-MAD, with every mass set to 25 u, and four hydrogens on each face, which extra anions balance (two H₂O in an oxide). Restraints kept it within 21 Å, the anions apart, and each hydrogen on an anion near its face. That potential, with D3's dispersion, laid the sheet on the film and set the stack's height. Then r²SCAN+rVV10 relaxed its atoms for up to about eight steps at Γ, and r²SCAN at one other k-point lined up the sheet and the film's middle by the potentials at their atoms. The insulator's edges are medians over 6 cells of the glass alone, which PET-MAD quenched and r²SCAN relaxed. They are from PBE0 with 1/ε∞ of exact exchange, in one snapshot of PET-MAD's zero-point and 300 K vibrations. The sheet is cut from the 2H crystal, as r²SCAN+rVV10 relaxes that. Its edges are the free sheet's in HSE06, each moved as spin–orbit coupling moves r²SCAN's. The code is our DFT code, but for the crystal, the spin–orbit shifts and the glass's ε∞, which are VASP's.", "check_against_measurements": {"summary": "This method failed its check, against 20 barriers for holes by photoemission on MoS₂ and WS₂ of one or more layers. A change of insulator was 1.31 eV off (root mean square), where 0.5 was allowed and predicting no change gives 1.28. The values were 1.0 eV off, and the worst, one each of TiO₂ and ZnO, 2.5 eV. Three changes of channel on silica were 0.95 eV off, against 0.57. Six conduction edges by internal photoemission were from 0.4 eV too low to 1.4 eV too high. These figures are from before hydrogen was tethered to the anions in the melt. The channel's gap, which the barrier for electrons subtracts, is unchecked, as are the density, the permittivity and the bonds.", "properties": {}}, "caveats": ["The barriers rest on the dipoles of the film's faces, which the potential and the assumed amount of hydrogen set, and the standard errors leave that out. The potential feels no long-range field, and nothing keeps a film unpolarised. So a stack's barriers are for the film's middle, between faces whose own can differ by 2 eV. An insulator that is grown on a sheet may meet it quite differently, and its screening of the sheet's gap isn't included.", "A stack has a gap if r²SCAN gives it over 0.3 eV at its one k-point. The others are averaged in, and the mean is unsound if they are the majority.", "By our own rule, a cell is partly crystallised if its cations' strongest Bragg peak is over half a perfect crystal's. Glassy ones have 0.15 to 0.4 of it, and some lie between.", "The hybrid's gaps of these glasses can miss those of real films by about 2 eV either way. Silica's is 9.9 eV against a measured 8.9 (Afanas'ev and Stesmans, 2000).", "The quick quench leaves defects in some films, such as molecules of water, or silicon with under four anions."], "this_stack": {"electron_barrier_ev": 2.09, "hole_barrier_ev": 6.027, "r2scan_gap_at_one_k_point_ev": 2.307}, "mean_of_all_stacks": {"electron_barrier_ev": 2.695, "hole_barrier_ev": 5.42, "percent_with_a_gap": 75.0}, "partly_crystallised": false, "strongest_bragg_peak_of_the_cations": 0.237, "closest_pair_across_without_hydrogen": {"atoms": "Se–O", "angstrom": 3.2}, "hydrogens_on_no_anion": 0, "oxygens_with_two_or_more_hydrogens": 0, "quench_ps": 14.4, "structure_from_learned_potential": {"lattice_angstrom": [[11.424, 0.0, 0.0], [-5.712, 9.894, 0.0], [0.0, 0.0, 26.984]], "sites_fractional": [["W", 0.1716, 0.6623, 0.0659], ["Se", 0.838, 0.3295, 0.0038], ["Se", 0.8385, 0.329, 0.127], ["W", 0.3382, 0.9951, 0.0653], ["Se", 0.0056, 0.6622, 0.0038], ["Se", 0.0047, 0.6628, 0.1274], ["W", 0.1721, 0.1622, 0.0645], ["Se", 0.8386, 0.8287, 0.0032], ["Se", 0.8387, 0.8296, 0.1268], ["W", 0.3389, 0.4966, 0.0653], ["Se", 0.0051, 0.1626, 0.003], ["Se", 0.006, 0.1625, 0.1253], ["W", 0.5048, 0.8286, 0.0659], ["Se", 0.1723, 0.4968, 0.0039], ["Se", 0.1716, 0.4949, 0.1271], ["W", 0.5063, 0.3297, 0.0649], ["Se", 0.1719, 0.9949, 0.0033], ["Se", 0.1719, 0.9965, 0.1266], ["W", 0.6722, 0.6625, 0.0652], ["Se", 0.3396, 0.3299, 0.0036], ["Se", 0.3389, 0.329, 0.1261], ["W", 0.8383, 0.9953, 0.0648], ["Se", 0.5056, 0.6631, 0.0037], ["Se", 0.5053, 0.6619, 0.1272], ["W", 0.6717, 0.1626, 0.0654], ["Se", 0.3385, 0.8277, 0.0044], ["Se", 0.3382, 0.8296, 0.1276], ["W", 0.8385, 0.4962, 0.0654], ["Se", 0.5053, 0.1617, 0.0036], ["Se", 0.5047, 0.1629, 0.1264], ["W", 0.005, 0.8288, 0.0652], ["Se", 0.6728, 0.4963, 0.0033], ["Se", 0.6716, 0.4958, 0.1268], ["W", 0.0052, 0.3296, 0.0649], ["Se", 0.6707, 0.9951, 0.0042], ["Se", 0.6726, 0.9962, 0.1269], ["O", 0.5631, 0.7155, 0.6315], ["P", 0.7145, 0.0299, 0.8745], ["O", 0.8684, 0.218, 0.6577], ["O", 0.6561, 0.394, 0.3295], ["P", 0.4452, 0.4656, 0.5327], ["O", 0.7085, 0.5408, 0.6147], ["O", 0.7905, 0.2222, 0.4418], ["O", 0.211, 0.2612, 0.8326], ["O", 0.2732, 0.4231, 0.4459], ["B", 0.3882, 0.1051, 0.2447], ["B", 0.6451, 0.5633, 0.8157], ["O", 0.8859, 0.7667, 0.6437], ["P", 0.7815, 0.6209, 0.6657], ["O", 0.0966, 0.1747, 0.3811], ["B", 0.8315, 0.6922, 0.5131], ["B", 0.6648, 0.2132, 0.4546], ["B", 0.7908, 0.0447, 0.2596], ["O", 0.043, 0.5704, 0.7963], ["P", 0.2592, 0.17, 0.806], ["O", 0.5981, 0.5792, 0.321], ["O", 0.6053, 0.4552, 0.2445], ["O", 0.496, 0.5023, 0.4802], ["P", 0.7671, 0.9317, 0.3545], ["B", 0.4882, 0.5703, 0.3488], ["O", 0.3202, 0.9404, 0.8987], ["O", 0.7677, 0.9511, 0.2969], ["O", 0.4181, 0.2649, 0.805], ["O", 0.7693, 0.0634, 0.3758], ["O", 0.0516, 0.1344, 0.6017], ["O", 0.0295, 0.1632, 0.6929], ["O", 0.2741, 0.4265, 0.8958], ["O", 0.0521, 0.6723, 0.2885], ["O", 0.4768, 0.894, 0.2522], ["O", 0.7235, 0.0563, 0.8166], ["O", 0.8286, 0.1175, 0.7356], ["B", 0.0317, 0.0428, 0.3884], ["O", 0.0918, 0.9873, 0.4184], ["O", 0.1476, 0.0012, 0.5091], ["O", 0.5002, 0.3238, 0.6469], ["B", 0.5424, 0.7105, 0.5827], ["O", 0.8914, 0.4152, 0.8708], ["O", 0.0664, 0.2218, 0.4882], ["O", 0.2622, 0.7904, 0.3261], ["O", 0.3968, 0.5934, 0.3236], ["B", 0.9268, 0.0851, 0.5767], ["O", 0.9311, 0.0302, 0.8024], ["O", 0.7222, 0.9139, 0.8923], ["O", 0.8902, 0.5198, 0.4321], ["B", 0.3074, 0.0024, 0.8554], ["O", 0.8357, 0.5567, 0.697], ["O", 0.4512, 0.5851, 0.5609], ["O", 0.8208, 0.616, 0.2907], ["B", 0.0905, 0.8644, 0.5324], ["O", 0.8087, 0.1667, 0.8999], ["O", 0.2595, 0.5829, 0.7641], ["O", 0.8922, 0.4189, 0.5172], ["P", 0.419, 0.9081, 0.8663], ["P", 0.8295, 0.2149, 0.3882], ["P", 0.0263, 0.4973, 0.8498], ["O", 0.0782, 0.8908, 0.5849], ["B", 0.4189, 0.5302, 0.4404], ["B", 0.9134, 0.1755, 0.6954], ["O", 0.4308, 0.4882, 0.6592], ["O", 0.4201, 0.8768, 0.4686], ["O", 0.0701, 0.0302, 0.2777], ["P", 0.8125, 0.0194, 0.7787], ["O", 0.1596, 0.2499, 0.2303], ["O", 0.6058, 0.8249, 0.5541], ["P", 0.3425, 0.7267, 0.4564], ["O", 0.9553, 0.3929, 0.5988], ["O", 0.293, 0.353, 0.5314], ["O", 0.6619, 0.6363, 0.6877], ["O", 0.8852, 0.4543, 0.3133], ["O", 0.4171, 0.9437, 0.3841], ["P", 0.1054, 0.4848, 0.77], ["B", 0.0793, 0.2709, 0.3519], ["O", 0.5164, 0.1188, 0.2467], ["B", 0.4312, 0.9862, 0.4346], ["B", 0.4056, 0.355, 0.6738], ["O", 0.2739, 0.2063, 0.4587], ["P", 0.207, 0.0461, 0.4578], ["O", 0.2345, 0.6485, 0.4969], ["O", 0.3855, 0.9779, 0.8209], ["O", 0.6585, 0.5268, 0.8622], ["O", 0.4109, 0.3358, 0.7244], ["P", 0.0442, 0.1393, 0.2633], ["B", 0.1609, 0.6921, 0.5266], ["O", 0.7484, 0.9391, 0.4768], ["O", 0.7348, 0.7303, 0.5214], ["B", 0.9219, 0.5825, 0.2971], ["B", 0.1652, 0.6707, 0.3067], ["B", 0.5618, 0.0295, 0.2504], ["B", 0.321, 0.8191, 0.3707], ["B", 0.8965, 0.2607, 0.6096], ["P", 0.6637, 0.5095, 0.2936], ["O", 0.3687, 0.4964, 0.817], ["O", 0.908, 0.0917, 0.2319], ["O", 0.5643, 0.0115, 0.8847], ["O", 0.1905, 0.0974, 0.7617], ["B", 0.4799, 0.3608, 0.7668], ["B", 0.5447, 0.6073, 0.6607], ["B", 0.2814, 0.3942, 0.8481], ["O", 0.4928, 0.6839, 0.7633], ["O", 0.3806, 0.2214, 0.2396], ["O", 0.5501, 0.1049, 0.4459], ["O", 0.2595, 0.248, 0.6536], ["O", 0.2433, 0.0718, 0.852], ["O", 0.7021, 0.0853, 0.2486], ["O", 0.9618, 0.7758, 0.5103], ["P", 0.7411, 0.8718, 0.5232], ["O", 0.2753, 0.9831, 0.2459], ["B", 0.9746, 0.4696, 0.5581], ["P", 0.6026, 0.3829, 0.6047], ["O", 0.7009, 0.8791, 0.7581], ["P", 0.2107, 0.2965, 0.4785], ["O", 0.2051, 0.3886, 0.345], ["O", 0.8703, 0.1634, 0.5739], ["O", 0.4315, 0.6629, 0.4536], ["O", 0.0879, 0.9945, 0.6651], ["O", 0.0359, 0.3986, 0.7284], ["O", 0.477, 0.5278, 0.3956], ["O", 0.1747, 0.5573, 0.3055], ["O", 0.1835, 0.8172, 0.5227], ["B", 0.6269, 0.7489, 0.777], ["O", 0.6479, 0.8093, 0.3708], ["O", 0.6648, 0.3065, 0.5882], ["O", 0.0096, 0.2107, 0.3053], ["O", 0.087, 0.4101, 0.8239], ["O", 0.7727, 0.5534, 0.5076], ["O", 0.5975, 0.4744, 0.7771], ["P", 0.1137, 0.1393, 0.6535], ["B", 0.3759, 0.5871, 0.7831], ["O", 0.0746, 0.6003, 0.5598], ["P", 0.819, 0.464, 0.4788], ["O", 0.8644, 0.9548, 0.5598], ["O", 0.3115, 0.0107, 0.444], ["O", 0.1177, 0.7883, 0.6647], ["O", 0.9051, 0.9471, 0.3701], ["O", 0.9788, 0.3004, 0.3802], ["O", 0.7402, 0.2531, 0.3558], ["O", 0.1297, 0.6016, 0.8863], ["O", 0.6845, 0.6973, 0.8064], ["O", 0.271, 0.7098, 0.4055], ["P", 0.0524, 0.8512, 0.6392], ["B", 0.2571, 0.5129, 0.3256], ["O", 0.6765, 0.3301, 0.4733], ["B", 0.7628, 0.3708, 0.333], ["O", 0.3846, 0.7663, 0.8617], ["O", 0.5195, 0.4033, 0.559], ["H", 0.2424, 0.2414, 0.2326], ["H", 0.4687, 0.3068, 0.2401], ["H", 0.5174, 0.8401, 0.2602], ["H", 0.1941, 0.988, 0.2536], ["H", 0.2147, 0.3484, 0.9153], ["H", 0.6912, 0.6025, 0.8846], ["H", 0.2265, 0.6578, 0.8756], ["H", 0.8288, 0.2551, 0.8849]]}, "structure_after_r2scan": {"lattice_angstrom": [[11.424, 0.0, 0.0], [-5.712, 9.894, 0.0], [0.0, 0.0, 26.984]], "sites_fractional": [["W", 0.1606, 0.6677, 0.0629], ["Se", 0.8272, 0.3341, 0.0004], ["Se", 0.8271, 0.3341, 0.1244], ["W", 0.3274, 0.0005, 0.0625], ["Se", 0.9944, 0.6679, 0.0006], ["Se", 0.9935, 0.6671, 0.1246], ["W", 0.1604, 0.1673, 0.0626], ["Se", 0.8277, 0.8341, 0.0006], ["Se", 0.8275, 0.8342, 0.1246], ["W", 0.3278, 0.5009, 0.0628], ["Se", 0.994, 0.1673, 0.0003], ["Se", 0.9942, 0.1678, 0.1242], ["W", 0.4935, 0.8331, 0.0631], ["Se", 0.1604, 0.5008, 0.0012], ["Se", 0.1603, 0.5003, 0.1246], ["W", 0.4944, 0.3342, 0.0622], ["Se", 0.1605, 0.0006, 0.0007], ["Se", 0.1609, 0.001, 0.1247], ["W", 0.661, 0.6676, 0.0626], ["Se", 0.3268, 0.3337, 0.0007], ["Se", 0.3281, 0.334, 0.1244], ["W", 0.8278, 0.0007, 0.0625], ["Se", 0.4944, 0.6679, 0.0009], ["Se", 0.4943, 0.6669, 0.125], ["W", 0.6607, 0.1676, 0.0624], ["Se", 0.3279, 0.8332, 0.0011], ["Se", 0.3271, 0.8342, 0.1249], ["W", 0.8275, 0.5009, 0.0623], ["Se", 0.494, 0.1669, 0.0003], ["Se", 0.4944, 0.168, 0.124], ["W", 0.994, 0.8341, 0.0627], ["Se", 0.6609, 0.5014, 0.0003], ["Se", 0.6609, 0.5005, 0.1242], ["W", 0.9935, 0.3335, 0.0625], ["Se", 0.6595, 0.9993, 0.0014], ["Se", 0.6609, 0.001, 0.1243], ["O", 0.5589, 0.7104, 0.6379], ["P", 0.6726, 0.0041, 0.869], ["O", 0.8835, 0.2315, 0.6602], ["O", 0.6453, 0.4045, 0.3332], ["P", 0.4744, 0.4715, 0.5308], ["O", 0.7116, 0.5497, 0.6174], ["O", 0.7662, 0.1935, 0.4385], ["O", 0.2663, 0.3073, 0.8556], ["O", 0.282, 0.4253, 0.4504], ["B", 0.3951, 0.0778, 0.2472], ["B", 0.6552, 0.5604, 0.8118], ["O", 0.8919, 0.7717, 0.6515], ["P", 0.7856, 0.6226, 0.6696], ["O", 0.0866, 0.1773, 0.3868], ["B", 0.8587, 0.6982, 0.5092], ["B", 0.6551, 0.2077, 0.4541], ["B", 0.7935, 0.0103, 0.2605], ["O", 0.0481, 0.5476, 0.781], ["P", 0.2679, 0.2094, 0.8149], ["O", 0.589, 0.5886, 0.3187], ["O", 0.5918, 0.4482, 0.2461], ["O", 0.5138, 0.5152, 0.478], ["P", 0.7535, 0.9242, 0.3568], ["B", 0.4785, 0.5738, 0.3476], ["O", 0.2857, 0.9319, 0.8928], ["O", 0.7679, 0.9191, 0.2996], ["O", 0.4242, 0.2688, 0.8067], ["O", 0.749, 0.0623, 0.3622], ["O", 0.0673, 0.1368, 0.6031], ["O", 0.0157, 0.1375, 0.693], ["O", 0.3195, 0.5119, 0.8956], ["O", 0.0403, 0.6741, 0.2913], ["O", 0.4774, 0.8646, 0.2598], ["O", 0.6916, 0.0353, 0.8106], ["O", 0.8383, 0.1346, 0.739], ["B", 0.0184, 0.046, 0.3958], ["O", 0.0755, 0.99, 0.4275], ["O", 0.1609, 0.0094, 0.515], ["O", 0.4915, 0.3263, 0.6358], ["B", 0.5611, 0.7076, 0.5884], ["O", 0.8775, 0.3668, 0.8453], ["O", 0.0855, 0.229, 0.4981], ["O", 0.2475, 0.7862, 0.3312], ["O", 0.3826, 0.5921, 0.3239], ["B", 0.9442, 0.0916, 0.5776], ["O", 0.9298, 0.0677, 0.8155], ["O", 0.6706, 0.8811, 0.8841], ["O", 0.9017, 0.5007, 0.4287], ["B", 0.2799, 0.0035, 0.8512], ["O", 0.8362, 0.5505, 0.6982], ["O", 0.4824, 0.5816, 0.5652], ["O", 0.8093, 0.619, 0.2901], ["B", 0.1048, 0.8703, 0.5358], ["O", 0.7689, 0.1375, 0.8956], ["O", 0.2893, 0.6029, 0.761], ["O", 0.9038, 0.4154, 0.5168], ["P", 0.3793, 0.8975, 0.8585], ["P", 0.8093, 0.2068, 0.3838], ["P", 0.0174, 0.4664, 0.8338], ["O", 0.0608, 0.8782, 0.5861], ["B", 0.4244, 0.5368, 0.4411], ["B", 0.9188, 0.1778, 0.6973], ["O", 0.4356, 0.4854, 0.6709], ["O", 0.426, 0.8837, 0.47], ["O", 0.0764, 0.0162, 0.2926], ["P", 0.817, 0.0345, 0.7825], ["O", 0.163, 0.2162, 0.2337], ["O", 0.6325, 0.8222, 0.5609], ["P", 0.3475, 0.7323, 0.4594], ["O", 0.9737, 0.3988, 0.5986], ["O", 0.3235, 0.356, 0.5329], ["O", 0.6692, 0.6399, 0.6924], ["O", 0.8693, 0.4543, 0.3132], ["O", 0.4157, 0.9431, 0.3854], ["P", 0.1396, 0.4865, 0.7602], ["B", 0.0697, 0.2659, 0.3526], ["O", 0.5225, 0.0894, 0.2469], ["B", 0.4244, 0.9867, 0.4353], ["B", 0.4132, 0.3489, 0.6755], ["O", 0.2799, 0.2049, 0.4597], ["P", 0.2022, 0.0439, 0.461], ["O", 0.2431, 0.6578, 0.5016], ["O", 0.3507, 0.9759, 0.8148], ["O", 0.6613, 0.521, 0.8583], ["O", 0.4374, 0.3075, 0.7206], ["P", 0.0491, 0.1167, 0.2693], ["B", 0.1726, 0.7029, 0.532], ["O", 0.7513, 0.934, 0.4793], ["O", 0.7645, 0.7369, 0.5215], ["B", 0.909, 0.5838, 0.2973], ["B", 0.1515, 0.6692, 0.3095], ["B", 0.5648, 0.9976, 0.2519], ["B", 0.3158, 0.8177, 0.3736], ["B", 0.9122, 0.2674, 0.6117], ["P", 0.6521, 0.5126, 0.2935], ["O", 0.3987, 0.52, 0.8148], ["O", 0.9149, 0.0575, 0.2362], ["O", 0.5267, 0.9956, 0.876], ["O", 0.1869, 0.1808, 0.7704], ["B", 0.4911, 0.3509, 0.7656], ["B", 0.5468, 0.6061, 0.668], ["B", 0.3249, 0.4461, 0.8554], ["O", 0.5242, 0.7172, 0.7651], ["O", 0.3861, 0.1934, 0.2439], ["O", 0.5278, 0.1156, 0.4488], ["O", 0.2601, 0.2506, 0.6603], ["O", 0.2251, 0.0819, 0.85], ["O", 0.7043, 0.0482, 0.2474], ["O", 0.9904, 0.7785, 0.5058], ["P", 0.7593, 0.872, 0.5251], ["O", 0.2807, 0.9568, 0.2502], ["B", 0.9837, 0.4725, 0.5581], ["P", 0.6172, 0.3915, 0.6036], ["O", 0.7468, 0.8925, 0.7569], ["P", 0.2266, 0.3001, 0.4832], ["O", 0.1919, 0.3887, 0.3479], ["O", 0.8841, 0.1665, 0.5773], ["O", 0.4347, 0.6667, 0.457], ["O", 0.1058, 0.9956, 0.6661], ["O", 0.0984, 0.405, 0.7155], ["O", 0.4723, 0.5337, 0.3946], ["O", 0.1604, 0.5556, 0.307], ["O", 0.207, 0.8329, 0.5334], ["B", 0.6589, 0.7634, 0.7756], ["O", 0.6328, 0.8094, 0.3769], ["O", 0.691, 0.3209, 0.595], ["O", 0.0115, 0.1999, 0.3058], ["O", 0.1116, 0.4064, 0.813], ["O", 0.7975, 0.5602, 0.502], ["O", 0.6045, 0.4709, 0.7732], ["P", 0.1185, 0.1366, 0.6564], ["B", 0.406, 0.6141, 0.7825], ["O", 0.0714, 0.6075, 0.5598], ["P", 0.8334, 0.4587, 0.4766], ["O", 0.8854, 0.9634, 0.5589], ["O", 0.2894, 0.9905, 0.4424], ["O", 0.123, 0.7831, 0.6633], ["O", 0.8889, 0.9517, 0.3804], ["O", 0.9583, 0.291, 0.3767], ["O", 0.7215, 0.2573, 0.3577], ["O", 0.0916, 0.5684, 0.8756], ["O", 0.7072, 0.696, 0.8008], ["O", 0.2709, 0.7108, 0.4096], ["P", 0.0555, 0.8484, 0.641], ["B", 0.2429, 0.5113, 0.3268], ["O", 0.6871, 0.3304, 0.4744], ["B", 0.7482, 0.3757, 0.3344], ["O", 0.3396, 0.7552, 0.8517], ["O", 0.5613, 0.4143, 0.5507], ["H", 0.2458, 0.2076, 0.2362], ["H", 0.4704, 0.2811, 0.2427], ["H", 0.517, 0.8082, 0.2644], ["H", 0.2019, 0.9639, 0.259], ["H", 0.2687, 0.4541, 0.9231], ["H", 0.6968, 0.5944, 0.8818], ["H", 0.1882, 0.6387, 0.8686], ["H", 0.8052, 0.2235, 0.8764]]}, "definitions": "The barrier for holes is the channel's valence edge less the insulator's, and that for electrons is the insulator's conduction edge less the channel's. By our own rule, the glass's valence edge passes over one filled level for every 20 anions, which in oxides usually puts it 0.2 to 0.7 eV under the highest, and with nitrogen can put it further. Its conduction edge passes over up to as many empty levels that are spread over fewer than ten atoms.", "run_times": ["r²SCAN and HSE06 on the channel in our DFT code, 2 runs (3 to 12 atoms): 24 to 45 s each on 16 vCPUs (AMD EPYC, Intel Xeon).", "melt, quench and vibrations of the glass with PET-MAD, 6 runs (116 atoms): 2,556 to 2,947 s each on 4 vCPUs (AMD EPYC).", "r²SCAN relaxation of the glass in our DFT code, 6 runs (116 atoms): 564 to 1,702 s each on 16 vCPUs (AMD EPYC).", "levels of the glass in our DFT code, once with HSE06 and twice with dielectric-dependent PBE0, 6 runs (116 atoms): 204 to 500 s each on 16 vCPUs (AMD EPYC).", "melt and quench of the film with PET-MAD, 16 runs (157 atoms): 1,180 to 2,728 s each on 4 vCPUs (AMD EPYC, Intel Xeon).", "relaxation of the sheet on the film with PET-MAD and D3, 16 runs (193 atoms): 499 to 856 s each on 4 vCPUs (AMD EPYC).", "r²SCAN+rVV10 relaxation of the stack in our DFT code, 16 runs (193 atoms): 77 to 169 s each on 16 vCPUs (AMD EPYC, Intel Xeon)."]}